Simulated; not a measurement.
{"formula": "Sr3CoPtO6", "space_group": "C2/c", "property": "pair of antisites", "of": {"defect": "two of Co, Pt and Sr on each other's sites", "charge": 0}, "method": {"name": "r²SCAN+U (U = 2.3 eV on Co) supercell, relaxed in a fixed cell", "program": "dft", "known_error": "It wasn't checked against measurement; in our tests larger cells changed it by up to 0.52 eV, and may change it by more where the two atoms aren't neighbours or leave their sites."}, "notes": ["Only the neutral defect was calculated, though in a crystal with a gap a charged one may cost less.", "The values leave out spin–orbit coupling.", "The remaining notes are on the crystal's structure and ground state.", "In our tests on oxides, the gap in r²SCAN with a U missed measured ones by 0.5 eV on average, and was about as often too wide as too narrow.", "r²SCAN+U can choose the wrong magnetic order, or give one to a crystal that really has none.", "With a U, an order of the d orbitals can distort a crystal far more than it really does."], "caution": "The crystal's structure or ground state is in some doubt; see the notes after the results.", "values": {"energy_to_exchange_two_nearby_atoms_eV": null}, "structure": {"cell": {"a": 9.334, "b": 9.603, "c": 6.679, "beta": 92.2}, "sites": [["Sr", "4e", 0, 0.1129, 0.25], ["Sr", "8f", 0.1836, 0.4312, 0.3859], ["Co", "4e", 0, 0.746, 0.25], ["Pt", "4c", 0.25, 0.25, 0], ["O", "8f", 0.0589, 0.3453, 0.0355], ["O", "8f", 0.1269, 0.0873, 0.9058], ["O", "8f", 0.2234, 0.3158, 0.7131]], "relaxed_in": "r²SCAN+U (U = 2.3 eV on Co)", "starting_structure": "a calculated one from the Materials Cloud three-dimensional crystals database, as copied in the data set Massive Atomic Diversity"}, "ground_state": {"method": "r²SCAN+U", "program": "dft", "energy_above_hull_meV_per_atom": 0, "magnetic_order": "ferromagnetic", "kind_of_order_is_decided_in_this_method": false}, "notes_on_the_results": {"notes": ["Its energy isn't settled. It changes how the orbitals are filled over 5.2 Å away, so the supercell has left the crystal's state. In a supercell of 88 atoms that repeats every 11.3 Å, the calculation gave 1.69 eV for the exchange of Co–Pt (2.82 Å). A lone swap's energy in this crystal may be very different, so nothing here counts as a value. A learned potential (PET-OMat) gave DFT its first guess.", "The remaining notes are on the crystal's structure and ground state.", "The crystal's relaxation began in space group R-3c with 22 atoms in the primitive cell, and didn't keep that symmetry.", "The magnetic order is undecided, since the lowest states are too close to rank with confidence.", "The gap depends on the order: in r²SCAN+U and on the same k-points, another state, with opposed spins and no net moment, has a gap that is 0.17 eV wider."]}, "run_times": {"this_property": ["The learned potential PET-OMat, relaxations of a supercell with an antisite pair (88 atoms, 9 defect positions): 69 s on 16 vCPUs (Intel Xeon).", "r²SCAN+U relaxation in a fixed cell, 3 runs (88 atoms, 4 k-points, spin-polarised): from 3.5 min (16 steps) to 7.5 min (19 steps) on 16 vCPUs, summing to 18 min.", "r²SCAN+U single point, 9 runs (spin-polarised): from 22 s (22 atoms, 64 k-points) to 19 min (88 atoms, 16 k-points) on 16 vCPUs, summing to 44 min.", "r²SCAN+U single point (22 atoms, 16 k-points, spin-polarised): 31 s on 4 vCPUs (Intel Xeon).", "Together these used 17 vCPU-hours.", "Its runs, timed or not, include those on the perfect crystal."]}}